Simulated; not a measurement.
{"formula": "RbTlCo2Br8", "space_group": "P-1", "property": "orbital make-up of the electronic states", "method": {"name": "r²SCAN+U+rVV10 (U = 2.3 eV on Co), with Löwdin's projections of the states", "program": "our DFT code", "known_error": "In our tests on eleven compounds of Cr to Ni, VASP's U, which acts on other orbitals than our DFT code's, gave the d states 1 to 9 points more of the valence edge, in one made the lowest empty state another band's, and moved the d states' centre up by up to 0.4 eV and the anion's p down by up to 0.6 in the five where those were compared, while another choice of orbitals often changes a share by 10 to 60% of itself."}, "notes": ["Our DFT code projects the states on free atoms' orbitals, made orthogonal by Löwdin's method, and our own script averages over energy, so counts and shares are approximate.", "A shell's centre is the mean energy of the middle 80% of its filled states, over all its element's atoms, and its marks are the means around their 10% and 90% points. Its count includes its share of the bonds, so a formally empty shell has one too.", "Energies are from the valence-band top, and states are counted down to −12 eV, or −17 for Rb 4p, Tl 6s, Tl 6p and Br 4p. A shell may have gaps between its marks, so its centre is a mean and needn't be a level. Weight in a distant band can pull a mark far out, and the centre too.", "The U lowers the filled states of the shell that it acts on and raises the empty ones, so these figures depend on its size.", "The shares of the highest filled and the lowest empty state are means over any states that are degenerate with them. Those within 0.3 eV can differ, since a flatter band nearby can outweigh that state.", "The rest of the states lies in shells that aren't named, such as most elements' outer s, or in no orbital, as between the atoms. Most metals' empty p shells aren't projected on, so their neighbours' counts and shares take in part of that weight.", "These states are calculated without spin–orbit coupling, which would split Br 4p, Rb 4p and Tl 6p.", "The remaining notes are on the crystal's structure and ground state.", "In our tests on five chlorides and bromides, the gap in r²SCAN with a U was up to 1.5 eV too narrow.", "r²SCAN+U+rVV10 can choose the wrong magnetic order, or give one to a crystal that really has none.", "With a U, an order of the d orbitals can distort a crystal far more than it really does."], "caution": "The crystal's structure or ground state is in some doubt; see the notes after the results.", "structure": {"cell": {"a": 6.82, "b": 6.972, "c": 10.251, "alpha": 71.32, "beta": 70.61, "gamma": 61.74}, "sites": [["Rb", "1a", 0, 0, 0], ["Tl", "1h", 0.5, 0.5, 0.5], ["Co", "2i", 0.2693, 0.2529, 0.2255], ["Br", "2i", 0.0359, 0.4359, 0.6952], ["Br", "2i", 0.1815, 0.9444, 0.312], ["Br", "2i", 0.336, 0.3373, 0.9823], ["Br", "2i", 0.4141, 0.8428, 0.6887]], "relaxed_in": "r²SCAN+U+rVV10 (U = 2.3 eV on Co)", "starting_structure": "a calculated one from the Alexandria database"}, "values": {"filled_shells": {"Rb 4p": {"electrons_per_atom": 6.0, "centre_eV": -9.59, "lower_mark_eV": -9.6, "upper_mark_eV": -9.6}, "Tl 6s": {"electrons_per_atom": 1.9, "centre_eV": -3.29, "lower_mark_eV": -4.6, "upper_mark_eV": -0.1}, "Tl 6p": {"electrons_per_atom": 0.8, "centre_eV": null, "lower_mark_eV": null, "upper_mark_eV": -1.0}, "Co 3d": {"electrons_per_atom": 7.1, "centre_eV": -4.46, "lower_mark_eV": -5.9, "upper_mark_eV": -1.3}, "Br 4p": {"electrons_per_atom": 5.4, "centre_eV": -1.69, "lower_mark_eV": -3.5, "upper_mark_eV": -0.5}}, "shares_within_0.3_eV_of_the_valence_band_top_percent": {"Br 4p": 75, "Tl 6s": 15, "Co 3d": 8, "the rest": 1}, "shares_within_0.3_eV_of_the_conduction_band_bottom_percent": {"Co 3d": 65, "Br 4p": 32, "Tl 6p": 1, "the rest": 2}, "shares_of_the_highest_filled_state_percent": {"Br 4p": 76, "Tl 6s": 17, "Co 3d": 5, "the rest": 1}, "shares_of_the_lowest_empty_state_percent": {"Co 3d": 59, "Br 4p": 38, "Tl 6p": 1, "the rest": 2}}, "ground_state": {"method": "r²SCAN+U+rVV10", "program": "our DFT code", "energy_above_hull_meV_per_atom": 161, "magnetic_order": "antiferromagnetic"}, "notes_on_the_results": {"notes": ["Part of Tl 6p lies far down, among the s bands, which pull its lower mark down to −14.3 eV, and can pull its centre too, which comes out at −4.52 eV, so neither is given as a value.", "The highest energy at which Rb 4p holds most of the states is −9.56 eV, and the next band begins 3.55 eV above that.", "The remaining notes are on the crystal's structure and ground state.", "The crystal's relaxation began in space group R-3 with 12 atoms in the primitive cell, and didn't keep that symmetry.", "The electrons with a U may settle in several states, and this is the lowest that a search found in this cell."]}, "run_times": {"this_property": ["Our DFT code, r²SCAN+U+rVV10 single point with density of states (24 atoms, 36 k-points, 240-point k-mesh for the density of states, spin-polarised): 4.3 min on 16 vCPUs (Intel Xeon)."]}}